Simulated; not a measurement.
{"formula": "Y3Pd3Cu", "space_group": "Imm2", "property": "electric field gradients and quadrupole couplings", "method": {"name": "r²SCAN", "program": "our DFT code", "known_error": "In our tests on 74 crystals, 83 quadrupole couplings of various elements lay typically 10% from the measured ones, and within 25% four times in five, though small ones can be far off."}, "notes": ["The gradients are for atoms at rest. Vzz is the tensor's principal value of largest size. A coupling is the size of eQVzz/h, for the isotope's tabulated quadrupole moment Q (Stone, IAEA, INDC(NDS)-0833, 2021). A site's number counts its element's sites in the structure's order."], "caution": "Some of these results are doubtful; see the notes after them.", "values": {"sites": {"Y1": {"Vzz_1e21_V_per_m2": 0.46, "asymmetry": 0.31}, "Y2": {"Vzz_1e21_V_per_m2": 0.92, "asymmetry": 0.11}, "Y3": {"Vzz_1e21_V_per_m2": 3.28, "asymmetry": 0.05}, "Pd1": {"Vzz_1e21_V_per_m2": -9.55, "asymmetry": 0.82, "isotope": "105Pd", "quadrupole_coupling_size_MHz": 152, "highest_NQR_line_MHz": 41.5}, "Pd2": {"Vzz_1e21_V_per_m2": -8.64, "asymmetry": 0.98, "isotope": "105Pd", "quadrupole_coupling_size_MHz": 138, "highest_NQR_line_MHz": 36.6}, "Pd3": {"Vzz_1e21_V_per_m2": 7.88, "asymmetry": 0.26, "isotope": "105Pd", "quadrupole_coupling_size_MHz": 126, "highest_NQR_line_MHz": 37.2}, "Cu": {"Vzz_1e21_V_per_m2": 5.9, "asymmetry": 0.33, "Vzz_axis": "along a", "isotope": "63Cu", "quadrupole_coupling_size_MHz": 31.4, "highest_NQR_line_MHz": 16.0}}}, "structure": {"cell": {"a": 3.768, "b": 4.188, "c": 18.839}, "sites": [["Y", "2a", 0, 0, 0], ["Y", "2a", 0, 0, 0.3702], ["Y", "2b", 0, 0.5, 0.1836], ["Pd", "2a", 0, 0, 0.5284], ["Pd", "2a", 0, 0, 0.8318], ["Pd", "2b", 0, 0.5, 0.6219], ["Cu", "2b", 0, 0.5, 0.752]], "relaxed_in": "r²SCAN", "starting_structure": "a calculated one from the Alexandria database"}, "ground_state": {"method": "r²SCAN", "program": "our DFT code", "energy_above_hull_meV_per_atom": 55, "magnetic_order": "none"}, "notes_on_the_results": {"notes": ["By Löwdin's projections, Cu's d orbitals hold 9.74 electrons, and dxy + dx²−y² − (dxz + dyz)/2 − dz² is 0.00, with z along the axis of Vzz. These counts move charge from anions to cations, so they compare only between sites with like neighbours, and to about 0.03 electron. A positive imbalance makes Vzz more positive, but uneven p orbitals, which aren't counted, often outweigh it.", "The gradient at Pd1, Pd2 and Pd3 is what is left of large parts that cancel. In our repeats of gradients over 0.3 × 10²¹ V/m² that passed our other checks, our DFT code's and VASP's sizes differed by over a quarter at 3 of 36 sites of Pd and 12 of 55 of Pt.", "At Y1, Y2, Y3, Pd1, Pd2 and Pd3, a coarser mesh of k-points may change the gradient by up to a quarter, or by 0.04 × 10²¹ V/m² where it is small.", "Where the asymmetry is near 1, Vzz's sign and axis say little."]}, "run_times": {"this_property": ["Our DFT code, r²SCAN single point with electric field gradients, 2 runs (7 atoms): 29 s (1,280 k-points) and 79 s (3,072 k-points) on 16 vCPUs (Intel Xeon).", "Our DFT code, r²SCAN single point (7 atoms, 640 k-points): 62 s on 4 vCPUs (Intel Xeon).", "Together these used 33 vCPU-minutes."]}}